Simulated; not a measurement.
{"formula": "MgTe", "space_group": "P6_3mc", "property": "the band gap as a Kohn–Sham gap plus an explicit derivative discontinuity", "method": {"name": "the GLLB-SC potential, starting from the crystal as relaxed in r²SCAN+rVV10", "program": "GPAW 26.7.0", "run_in": "GLLB-SC", "in_general": "Kuisma and colleagues' potential (2010) models exact exchange, and jumps when an electron is added. It runs self-consistently on the ground state's structure, in any antiferromagnetic order, without spin–orbit coupling. Against measured gaps (Tran and Blaha's list, 2017), at measured cells, ours err by 0.35 eV without bias for 29 common s–p semiconductors. They average 0.8 eV too high for 19 wide-gap insulators, and 0.9 too low for four copper(I) compounds. GPAW gives the levels and the discontinuity, and our own scripts find the band edges. Any check in JDFTx uses pseudopotentials from an atomic solver of our own, since it can't read GPAW's files."}, "values": {"band_gap_in_GLLB-SC_in_eV": 4.59, "excess_of_the_least_direct_gap_over_the_band_gap_in_GLLB-SC_in_eV": 0}, "structure": {"cell": {"a": 4.559, "c": 7.426}, "sites": [["Mg", "2b", "1/3", "2/3", 0], ["Te", "2b", "1/3", "2/3", 0.3762]], "relaxed_in": "r²SCAN+rVV10", "starting_structure": "a measured one from the Crystallography Open Database"}, "notes_on_the_results": {"notes": ["Band gap in GLLB-SC, by GPAW, on the structure that r²SCAN+rVV10 gave: 4.59 eV, direct, at Γ.", "The Kohn–Sham levels lie 3.15 eV apart, and the derivative discontinuity raises the empty ones by 1.44 eV.", "Band gap in r²SCAN+rVV10 itself, by our DFT code in the ground state: 3.16 eV, direct, at Γ."]}, "run_times": {"this_calculation": ["GPAW, GLLB-SC ground state and band-edge search (4 atoms, 75 k-points): 37 s on 16 vCPUs (AMD EPYC)."]}}